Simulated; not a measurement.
{"formula": "SrMg2", "space_group": "P6_3/mmc", "property": "plasma frequency and Fermi velocity", "method": {"name": "r²SCAN", "program": "The DFT code and BoltzTraP2 26.3.1", "known_error": "In our tests on 28 metals, its plasma frequencies missed the measured ones by 13% in the median and were mostly too high, most of all in the magnets Fe and FeSn, at 1.7 and 2.6 times the measured."}, "notes": ["BoltzTraP2 interpolated the bands from 800 irreducible k-points. The sums over the Fermi surface are at 300 K, without spin–orbit coupling. The plasma frequency is Drude's, unscreened. All electrons are taken to have one mean free path λ, which isn't calculated. Correlations that make electrons heavier are left out."], "caution": "Some of these results are doubtful; see the notes after them.", "structure": {"cell": {"a": 6.462, "c": 10.423}, "sites": [["Sr", "4f", "1/3", "2/3", 0.0605], ["Mg", "2a", 0, 0, 0], ["Mg", "6h", 0.8341, 0.6682, 0.25]], "relaxed_in": "r²SCAN", "starting_structure": "a calculated one from the Materials Project"}, "values": {"plasma_frequency_eV": 3.55, "rms_fermi_velocity_1e5_m_per_s": 4.95, "resistivity_times_mean_free_path_1e-16_ohm_m2": 20.9, "lowest_plasma_frequency_eV": 3.45, "highest_plasma_frequency_eV": 3.59, "resistivity_times_mean_free_path_along_best_axis_1e-16_ohm_m2": 20.5, "resistivity_times_mean_free_path_along_worst_axis_1e-16_ohm_m2": 22.0}, "ground_state": {"method": "r²SCAN", "program": "dft", "energy_above_hull_meV_per_atom": 0, "magnetic_order": "none"}, "notes_on_the_results": {"notes": ["The plasma frequency is 3.59 eV in the ab plane and 3.45 along c, with a root mean square of 3.55.", "The resistivity times λ is 20.5 × 10⁻¹⁶ Ω m² in the ab plane and 22.0 along c, with a harmonic mean of 20.9.", "These figures aren't quite converged: between the two densest k-meshes that were used, the lowest, the middle and the highest plasma frequency differ by 0.29, 0.02 and 0.02 eV, and their root mean square by 3%."]}, "run_times": {"this_property": ["r²SCAN single point with band energies (12 atoms, 144 k-points, bands at 24 k-points): 16 s on 4 vCPUs (AMD EPYC).", "r²SCAN single point with band energies, 8 runs (12 atoms, 144 k-points): from 7 s (bands at 56 k-points) to 55 s (bands at 800 k-points) on 16 vCPUs (AMD EPYC), summing to 3.2 min.", "BoltzTraP2, band interpolation and Boltzmann transport, 5 runs (12 atoms, 9 bands): from 4 s (24 irreducible k-points) to 10 s (800 irreducible k-points) on 4 vCPUs (Intel Xeon), summing to 28 s.", "Together these used 54 vCPU-minutes."]}}